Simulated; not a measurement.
{"formula": "La2Pd6Al", "space_group": "R-3m", "property": "electric field gradients and quadrupole couplings", "method": {"name": "r²SCAN", "program": "our DFT code", "known_error": "In our tests on 74 crystals, 83 quadrupole couplings of various elements lay typically 10% from the measured ones, and within 25% four times in five, though small ones can be far off."}, "notes": ["The gradients are for atoms at rest. Vzz is the tensor's principal value of largest size. A coupling is the size of eQVzz/h, for the isotope's tabulated quadrupole moment Q (Stone, IAEA, INDC(NDS)-0833, 2021).", "The gradient at Pd is what is left of large parts that cancel. In our repeats of gradients over 0.3 × 10²¹ V/m² that passed our other checks, our DFT code's and VASP's sizes differed by over a quarter at 3 of 36 sites of Pd and 12 of 55 of Pt."], "caution": "Some of these results are doubtful; see the notes after them.", "structure": {"cell": {"a": 5.821, "c": 17.551}, "sites": [["La", "6c", 0, 0, 0.2645], ["Pd", "18h", 0.1623, 0.8377, 0.5649], ["Al", "3a", 0, 0, 0]], "relaxed_in": "r²SCAN", "starting_structure": "a guess, made by putting other elements into another crystal's structure, and relaxing or resizing it with learned potentials"}, "values": {"sites": {"La": {"Vzz_1e21_V_per_m2": -1.13, "asymmetry": 0.0, "isotope": "139La", "quadrupole_coupling_size_MHz": 5.63, "highest_NQR_line_MHz": 1.21}, "Pd": {"Vzz_1e21_V_per_m2": -10.6, "asymmetry": 0.78, "isotope": "105Pd", "quadrupole_coupling_size_MHz": 169, "highest_NQR_line_MHz": 46.4}, "Al": {"Vzz_1e21_V_per_m2": -2.54, "asymmetry": 0.0, "Vzz_axis": "along c", "isotope": "27Al", "quadrupole_coupling_size_MHz": 9.02, "highest_NQR_line_MHz": 2.71}}}, "ground_state": {"method": "r²SCAN", "program": "our DFT code", "energy_above_hull_meV_per_atom": 0, "magnetic_order": "none"}, "notes_on_the_results": {"notes": ["By Löwdin's projections, Al's p orbital along the axis of Vzz holds 0.88 electrons, and the two across it 0.71 each on average. These counts move charge from anions to cations, so they compare only between sites with like neighbours, and to about 0.03 electron. In our tests an imbalance of under 0.2 electron followed the gradient poorly.", "At La and Pd, a coarser mesh of k-points may change the gradient by up to a quarter, or by 0.04 × 10²¹ V/m² where it is small.", "The remaining notes are on the crystal's structure and ground state.", "Learned potentials relaxed some other structures of this formula and put them higher, and DFT didn't calculate them, so one may still be lower."]}, "run_times": {"this_property": ["Our DFT code, r²SCAN single point with electric field gradients, 2 runs (9 atoms): 12 s (11×11×11 k-mesh) and 15 s (14×14×14 k-mesh) on 16 vCPUs (AMD EPYC).", "Our DFT code, r²SCAN single point (9 atoms, 675 k-points): 25 s on 4 vCPUs (AMD EPYC).", "Together these used 8.9 vCPU-minutes."]}}